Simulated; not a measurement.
{"formula": "Cr2(PO4)3", "space_group": "R-3", "property": "magnetic moments under pressure", "method": {"name": "r²SCAN+U (U = 1 eV on Cr), from cells of slightly less and more volume with the shape and atoms relaxed, at 0 K", "program": "dft", "known_error": "In our tests of r²SCAN on three strongly magnetic metals, the net moment's fall with pressure was within 12% of the measured one in two of them, but three times too small in YFe₂, and in 29 crystals whose d ln m/d ln V was 1 or more, another meta-GGA found no magnetic order in half, and typically differed by a factor of two in the rest."}, "notes": ["The remaining notes are on the crystal's structure and ground state.", "r²SCAN+U can choose the wrong magnetic order, or give one to a crystal that really has none."], "caution": "The crystal's structure or ground state is in some doubt; see the notes after the results.", "structure": {"cell": {"a": 8.202, "c": 21.507}, "sites": [["Cr", "6c", 0, 0, 0.1399], ["Cr", "6c", 0, 0, 0.3552], ["P", "18f", 0.0028, 0.2832, 0.7493], ["O", "18f", 0.015, 0.1887, 0.0888], ["O", "18f", 0.0059, 0.8147, 0.1893], ["O", "18f", 0.0764, 0.2113, 0.6969], ["O", "18f", 0.0795, 0.2193, 0.4032]], "relaxed_in": "r²SCAN+U (U = 1 eV on Cr)", "starting_structure": "a calculated one from the Materials Project"}, "values": {"log_moment_slope_with_log_volume": 0.84, "hydrostatic_bulk_modulus_GPa": 58.0}, "ground_state": {"method": "r²SCAN+U", "program": "dft", "energy_above_hull_meV_per_atom": 77, "magnetic_order": "ferromagnetic"}, "notes_on_the_results": {"notes": ["With 2% less and more volume (steps of 0.02 in ln V), and the shape and atoms relaxed, in the same magnetic order, the pressure changes by +1.23 and −1.09 GPa, which is a bulk modulus of 58.0 GPa. Each 1% of volume changes a by 0.32% and c by 0.35%.", "The integral of the spin density's size, which is 0.31 μB per atom, changes by −1.45% when squeezed and by +1.92% when stretched, so d ln m/d ln V is 0.84. The net moment doesn't change.", "The remaining notes are on the crystal's structure and ground state.", "The Cr ions lie on a symmetry axis and, by a rough count from the net moment, may have their d level partly filled. Uniform strains that split it led to no clearly lower state, but no run started from a Jahn–Teller distortion that alternates from ion to ion. So r²SCAN+U could have missed a gap that needs such a distortion, or an order of the orbitals or charges.", "The crystal comes out as a metal with its U, which suits insulators: a U favours moments, and an order of charges or orbitals that would open a gap can be missed."]}, "run_times": {"this_property": ["r²SCAN+U relaxation in a fixed cell, 5 runs (34 atoms, 6×6×6 k-mesh, spin-polarised): from 1.9 min (4 steps) to 3.0 min (5 steps) on 16 vCPUs (Intel Xeon), summing to 13 min."]}}